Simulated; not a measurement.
{"formula": "Fe3GeN", "space_group": "Cmcm", "property": "magnetic ground state among collinear orders", "method": {"name": "r²SCAN", "program": "dft", "known_error": "On metals of V to Ni other than oxides and halides in our tests, it told rightly whether a magnet has a net moment or is an antiferromagnet in 82 of 96, made strong magnets' net moments 14% too large on average, and gave moments to 13 of 22 that have no magnetic order. Its competing phases and elements may have used any of our builds. Put on one zero, their energies agreed within 0.13 meV per atom in nine of ten, but about one magnetic run in fifty ended in another state."}, "notes": ["The moments are spins alone, and a site's is that within a sphere whose radius is about 0.4 of its atom's shortest bond.", "A label such as Fe1 counts that element's sites, in the structure's order.", "Plain r²SCAN's moments in the antiferromagnetic metals that we tested were about right where the measured ones are large, but 1 to 2 μB too high where those are about 2 μB or less. Plain r²SCAN also gives moments, small or large, to many metals that have no magnetic order."], "caution": "Some of these results are doubtful; see the notes after them.", "values": {"magnetic_order": "antiferromagnetic", "kind_of_order_is_decided_in_this_method": true, "net_moment_μB_per_formula_unit": 0.0, "site_moments_μB": {"Fe1": [2.41, -2.41], "Fe2": [2.36, -2.36], "Ge": [0.08, -0.08]}, "list_of_orders": [{"order": "the ground state's order (spins opposed in none of the Fe1–Fe2 pairs at 2.53 Å, all of the Fe2–Fe2 pairs at 2.75 Å, none at 2.93 Å, all of the Fe1–Fe1 pairs at 3.81 Å and all of the Fe2–Fe2 pairs at 4.00 Å)", "energy_meV_per_magnetic_atom": -87}, {"order": "spins opposed in none of the Fe1–Fe2 pairs at 2.53 Å, all of the Fe2–Fe2 pairs at 2.75 Å, all at 2.93 Å, all of the Fe1–Fe1 pairs at 3.81 Å and all of the Fe2–Fe2 pairs at 4.00 Å", "energy_meV_per_magnetic_atom": -23}, {"order": "parallel spins", "energy_meV_per_magnetic_atom": 0}]}, "structure": {"cell": {"a": 2.904, "b": 10.179, "c": 7.613}, "sites": [["Fe", "4c", 0, 0.0069, 0.25], ["Fe", "8f", 0, 0.3697, 0.0481], ["Ge", "4c", 0, 0.7367, 0.25], ["N", "4a", 0, 0, 0]], "relaxed_in": "r²SCAN", "starting_structure": "a calculated one from the Open Quantum Materials Database"}, "ground_state": {"method": "r²SCAN", "program": "dft", "energy_above_hull_meV_per_atom": 118}, "notes_on_the_results": {"notes": ["By their coarse meshes of k-points, the list's energies can be several meV off.", "Spins are parallel out to 2.53 Å, and opposed in all of the Fe2–Fe2 pairs at 2.75 Å and in none of the Fe1–Fe1 pairs at 2.90 Å. The pairs that N bridges at over 140° are Fe–N–Fe at 3.81 Å (180°) and 4.00 Å (180°), all opposed.", "This is the lowest state found from 35 collinear starts. The list's distances and energies, per Fe, are from rougher runs with fewer k-points, on one structure close to the final one. With the two compared states relaxed and with the full k-points, this state lies 65 meV per Fe below parallel spins. The list leaves out further states, from +8.0 up."]}}